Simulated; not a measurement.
{"step": "SiH3CH3* → CH3* + SiH3*", "covered_by": "(Cp)*, 3 in the cell, or 1.9 a nm²", "abbreviations": {"Cp": "cyclopentadienyl, C5H5"}, "face": "NiSi(111)", "about": "Part of a network of reactions for the thermal atomic layer deposition of NiSi on itself. The slab was cut from the crystal at rev-vdW-DF2's lattice (a = 5.156, b = 3.364, c = 5.600 Å), and is 8.2 Å thick, with its lowest 57% of atoms held and Ni and Si outermost. In rev-vdW-DF2 it had the lowest surface energy, by only 1 to 3%, of 39 endings of 9 low-index faces that aren't polar, each in its smallest cell, at chemical potentials midway between those of the film's equilibria with its two neighbouring solids. In rev-vdW-DF2's tests of this slab with Cl, CO and an adatom, a finer k-mesh than the energies' moved an energy of adsorption by up to 0.01 eV (0.8%), a wider cell (where the site was the same) by 0.009 eV (0.7%), and more held layers by 0.03 eV (2.3%), where the percentages are of those energies' mean size.", "method": "Plane-wave PAW DFT in our DFT code. rev-vdW-DF2 made the structures and vibrations, from starts that learned potentials proposed, and r²SCAN+rVV10, optB88-vdW and RPBE are single points on those structures. optB88-vdW is close kin to rev-vdW-DF2, so their agreement shows little. RPBE has no dispersion, so it binds large fragments too weakly, to the slab and to each other. A star marks what is adsorbed. Energies are electronic, with no zero-point energy unless they say so. PET-MAD ran with D3 dispersion. The slab is Ni56Si64, with its lowest 68 atoms held, in a cell of 1.54 nm² by 25 Å, with a dipole correction. Its k-mesh is 2×2 shifted for structures and 3×3 shifted for energies, which are extrapolated from a Gaussian smearing of 0.2 eV. Each energy had a search for lower electronic states. rev-vdW-DF2's also tested for a magnet, and the other methods have spin only where it found one. In a bond or a structure the slab's atoms are marked (s) and the layer's (l), and z is from the slab's highest atom under the layer alone. Atoms count as bonded within 1.22 times the sum of their covalent radii plus 0.1 Å, and hollows of different stacking aren't told apart. Wavenumbers are with the slab held still, so by the reduced mass the stretch of a bond to one of its atoms is too low, by up to about half where that atom is much the lighter. The layer is held still too, so the stretch of a heavy atom's bond to one of its light atoms can be several times too low. The layer's copies are spectators, and whatever the equation names is added to them. Every structure has that same count, which stay whole on the slab but are arranged anew, and its energy is taken against the layer alone, as its own search arranged it, which needn't be the lowest way. What is added can squeeze the spectators into the rest of a small cell, which can cost more than on a wide face at this coverage. Only a metal atom that is added, bare or in a complex, may bond to spectators, and not if one of its ligands is their like. Any other bond to one counts as another species, and so as another step. Whether such a layer would form, or last at a process's temperature, isn't tested here. Each reactant and product is at its lowest found, in a cell of its own with the whole layer. But SiH3CH3* was sought by landing the free molecule, so a lower form may lie behind a barrier. A path may pass through such a form, and the values still count from the given one.", "the_layer_alone_in_rev-vdW-DF2": {"copies_by_their_bonds": {"C to 1 Si (×3)": 3}}, "search": "The learned potential PET-MAD began 18 scans and 40 guesses with the bonds half made, tried tops in 112 further arrangements of the spectators, and refined the lowest. DFT tried 2 of its lowest paths, and a lower one may exist. Moves between sites, of the spectators too, are taken to be faster than the step.", "known_errors": ["Against 15 barriers of small molecules on Ru, Rh, Ir and NiAl, derived from measurements (three are those of functionals that match molecular beams, one of them RPBE), the mean absolute error was 0.41 eV (46% of the mean size) in rev-vdW-DF2, 0.50 (55%) in r²SCAN+rVV10, 0.35 (39%) in optB88-vdW and 0.16 (18%) in RPBE. On average rev-vdW-DF2 put the 7 from the gas 0.56 eV (77%) too low, the 5 splittings on the surface 0.29 eV (31%) too low and the 3 recombinations 0.28 eV (22%) too high. In rev-vdW-DF2, 29 differences between them of over 0.2 eV (0.87 on average) were 58% off, and 86% had the right sign. So rev-vdW-DF2 missed our pass mark (0.2 eV and 25%, with differences under 50% off and 85% right in sign). RPBE met it. Trends between faces are barely tested. No measured case had a halogen, a precursor or a large ligand, or was on Mo or a silicide.", "That check is of clean faces. Among spectators only two values were checked, water's binding among O on Ru and CO's barrier to burning among O on Rh (with 0.44 of a layer, against the measured 0.5), and the mean absolute error was 0.18 eV (20% of the mean size) in rev-vdW-DF2, 0.33 (37%) in r²SCAN+rVV10, 0.18 (21%) in optB88-vdW and 0.27 (30%) in RPBE. These are too few for a pass.", "A lower arrangement may exist. A fragment that is no step's reactant has seldom had such a start.", "It found one for 1 of the 2 that had none.", "In 14 random cases with no spin in the narrower cells, VASP's r²SCAN+rVV10 gave the saddles' heights over their two ends within 0.008 eV of this program's on average (1.0% of their mean size), and 0.04 eV at worst."], "outcome": "On the lowest proposed path DFT couldn't converge this step's saddle, so the barrier is only an estimate, which may be too high or too low. The top is no stationary point: DFT relaxed it with its reacting coordinates held where PET-MAD's path was highest, and with springs on any other bond within the adsorbate that was about to part. ", "top_above_the_reactants_eV": {"clean": {"r²SCAN+rVV10": 1.28, "optB88-vdW": 1.41, "RPBE": 1.51}}, "top_above_the_free_molecule_eV": {"clean": {"r²SCAN+rVV10": 0.86, "optB88-vdW": 0.99, "RPBE": 1.66}}, "top_above_the_products_eV": {"clean": {"r²SCAN+rVV10": 2.67, "optB88-vdW": 2.61, "RPBE": 2.65}}, "reaction_energy_eV": {"covered": {"rev-vdW-DF2": -1.18, "r²SCAN+rVV10": -1.38, "optB88-vdW": -1.2, "RPBE": -1.07, "range": "0.31 eV, 26% of their mean size (0.20 eV without RPBE)", "signs": "agree"}, "clean": {"rev-vdW-DF2": -1.2, "r²SCAN+rVV10": -1.39, "optB88-vdW": -1.2, "RPBE": -1.14}}, "in_rev-vdW-DF2": {"apart": {"SiH3CH3*": "it lies clear of the slab", "CH3*": "C to 1 Si", "SiH3*": "Si to 1 Si"}, "at_the_top": {"bonds_to_the_slab_Å": {"C1–Si(s)": [2.14], "Si5–Ni(s)": [2.24], "Si5–Si(s)": [2.46], "H7–Ni(s)": [1.56]}, "own_bonds_Å": {"C1–H2": 1.11, "C1–H3": 1.09, "C1–H4": 1.1, "C1–Si5": 2.24, "Si5–H6": 1.49, "Si5–H7": 1.7, "Si5–H8": 1.5}, "bader_charge_e": -0.28, "bader_charges_e": {"C1": -0.71, "H2": 0.03, "H3": 0.04, "H4": 0.07, "Si5": 2.0, "H6": -0.65, "H7": -0.41, "H8": -0.65}, "work_function_eV": {"the_layer_alone": 3.72, "with_it": 3.73}, "wavenumbers_cm-1": "155i 103 141 167 190 308 356 389 456 594 674 752 780 878 1051 1188 1368 1378 1629 2120 2136 2895 2933 3082", "to_the_nearest_spectators_Å": ["H7–H(l) 2.01", "H3–C(l) 2.62", "H8–H(l) 3.32"]}}, "notes": ["Some of the clean face's values are from a cell of another width.", "The two faces' tops are bound in unlike ways, so their difference includes a change of path."], "doubts": ["Some of these results are doubtful; see the notes after them."], "notes_on_the_results": {"doubts": ["In rev-vdW-DF2 1 of 5 starts of SiH3CH3* didn't stay as they were. The lowest of those became SiH2CH3* + H*, 0.06 eV below the given state, which may be short-lived."]}, "run_times": ["a search for a fragment's layers with the learned potential PET-MAD (200 atoms): 3,803 s on 16 vCPUs (AMD EPYC).", "anneals by molecular dynamics, and relaxations with a learned potential, and not DFT (150 atoms): 98 s on one shared H100.", "relaxations with a learned potential, and not DFT (150 atoms): 2 s on one shared H100.", "rev-vdW-DF2 relaxation of a slab in our DFT code, 5 runs (150 atoms): 101 to 386 s each on 16 vCPUs (AMD EPYC, Intel Xeon).", "rev-vdW-DF2 single point on a slab in our DFT code, with a search for lower electronic states, 4 runs (150 to 158 atoms): 44 to 1,483 s each on 16 vCPUs (AMD EPYC, Intel Xeon).", "a search for a fragment's poses with the learned potential PET-MAD (128 atoms): 429 s on 16 vCPUs (Intel Xeon).", "a search for a step's saddles with the learned potential PET-MAD, 2 runs (128 to 158 atoms): 3,944 to 4,521 s each on 16 vCPUs (AMD EPYC, Intel Xeon).", "a search for a fragment's poses among spectators with the learned potential PET-MAD (158 atoms): 1,236 s on 16 vCPUs (Intel Xeon).", "rev-vdW-DF2 search for a saddle and its ends in our DFT code, with the learned potential PET-MAD choosing the steps (158 atoms): 13,037 s on 16 vCPUs (Intel Xeon).", "r²SCAN+rVV10 single point on a slab in our DFT code, with a search for lower electronic states, 2 runs (150 to 158 atoms): 278 to 371 s each on 16 vCPUs (AMD EPYC, Intel Xeon).", "optB88-vdW single point on a slab in our DFT code, with a search for lower electronic states, 2 runs (150 to 158 atoms): 192 to 250 s each on 16 vCPUs (Intel Xeon).", "RPBE single point on a slab in our DFT code, with a search for lower electronic states, 2 runs (150 to 158 atoms): 113 to 289 s each on 16 vCPUs (Intel Xeon).", "rev-vdW-DF2 force constants of an adsorbate by finite differences in our DFT code, 2 runs (158 atoms): 898 to 1,975 s each on 16 vCPUs (Intel Xeon)."]}